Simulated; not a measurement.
{"formula": "C16H11Cl4CsO6", "space_group": "P-1", "property": "band gap", "method": {"name": "HSE06, without phonons or spin–orbit coupling, but for the values that name the coupling", "program": "dft"}, "notes": ["Coordinates of k are in the reciprocal axes of the conventional cell."], "values": {"band_gap_eV": 4.51, "gap_type": "indirect", "valence_top_at": "zone-boundary point k = (0.5, 0, 0)", "conduction_bottom_at": "zone-boundary point k = (0, 0, 0.5)", "least_direct_gap_eV": 4.67, "least_direct_gap_at": "zone-boundary point k = (0.5, 0, 0)", "band_gap_with_spin_orbit_eV": 4.51}, "structure": {"cell": {"a": 4.842, "b": 7.16, "c": 14.808, "alpha": 99.39, "beta": 94.04, "gamma": 106.13}, "sites": [["Cs", "1a", 0, 0, 0], ["H", "1c", 0, 0.5, 0], ["H", "2i", 0.1421, 0.5597, 0.7381], ["H", "2i", 0.2235, 0.4516, 0.3877], ["H", "2i", 0.3248, 0.5451, 0.8827], ["H", "2i", 0.341, 0.9442, 0.6223], ["H", "2i", 0.5002, 0.5419, 0.2099], ["C", "2i", 0.0305, 0.5763, 0.2867], ["C", "2i", 0.0449, 0.7432, 0.2478], ["C", "2i", 0.2371, 0.5813, 0.3578], ["C", "2i", 0.275, 0.9151, 0.2823], ["C", "2i", 0.3941, 0.6231, 0.0831], ["C", "2i", 0.3907, 0.4186, 0.8495], ["C", "2i", 0.4625, 0.7529, 0.3899], ["C", "2i", 0.4844, 0.9211, 0.3522], ["O", "2i", 0.1469, 0.2485, 0.8211], ["O", "2i", 0.1718, 0.4692, 0.0548], ["O", "2i", 0.4323, 0.7841, 0.0596], ["Cl", "2i", 0.2935, 0.1279, 0.2387], ["Cl", "2i", 0.2793, 0.2395, 0.5212]], "relaxed_in": "r²SCAN+rVV10", "starting_structure": "a measured one from the Crystallography Open Database"}, "ground_state": {"method": "r²SCAN+rVV10", "program": "dft", "energy_above_hull_meV_per_atom": 271, "band_gap_eV": 3.69, "magnetic_order": "none"}, "notes_on_the_results": {"notes": ["Spin–orbit coupling doesn't change the gap in r²SCAN on this structure, and so is taken not to change HSE06's."], "on_the_method": {"known_error": "In our tests on crystals other than halides to which it gave 4 to 6 eV, HSE06 missed 14 measured band gaps by 0.4 eV on average, nearly always too narrow, and 28 edges of absorption by as much, either way."}}, "run_times": {"this_property": ["HSE06 single point with band energies (38 atoms, 16 k-points, bands at 7 k-points): 38 s on 16 vCPUs (AMD EPYC).", "r²SCAN single point, 2 runs (38 atoms): 12 s (24 k-points) and 16 s (96 k-points) on 16 vCPUs (AMD EPYC).", "r²SCAN single point with band energies, 2 runs (38 atoms, 24 k-points): 14 s (bands at 52 k-points) and 19 s (bands at 102 k-points) on 16 vCPUs (AMD EPYC).", "r²SCAN+SOC single point with band energies (38 atoms, 24 k-points, with a search for the band edges over many further k-points): 21 s on 16 vCPUs (AMD EPYC).", "Together these used 32 vCPU-minutes.", "Of these, the runs added for a study of the band edges with spin–orbit coupling (methods run: r²SCAN, r²SCAN+SOC) used 22 vCPU-minutes.", "A calculation may also rest on runs that weren't added for it."]}}